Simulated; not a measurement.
{"formula": "Ba2Ag3AuZn4", "space_group": "P-4m2", "property": "optical response and colour of a metal", "method": {"name": "r²SCAN", "program": "our DFT code", "known_error": "In our tests on 21 metals, its reflectance near 633 nm missed the measured one by 4 percentage points in the median, but by 19 to 28 in copper, TiN and AuAl₂, and in an earlier test by 38 in VN."}, "notes": ["The spectrum is that of independent particles, without local fields or spin–orbit coupling. The free electrons' damping isn't calculated, but taken as 0.1 eV. The transitions between bands are smeared by 0.1 eV, and their lifetimes, which would smooth peaks and dips, are left out.", "A reflectance is a flat surface's at normal incidence, and the colour is that of its mirror reflection in daylight. They and ε are means over polarisations. The film is free-standing and has that mean ε, and the sunlight is AM1.5G. The sphere is far smaller than the wavelength, and a value for a range is a mean over photon energy. The dip is the lowest clear local minimum from 390 to 750 nm, and its place is only rough.", "r²SCAN puts the filled d bands of Ag too high, so any transitions from them begin too low, in a true metal by some tenths of an eV.", "The lowest plasmon is taken as the first energy at which ε₁ rises through zero with an ε₂ under 2, or under 5 if that zero is sharp. The strongest peak of energy loss can lie far higher."], "structure": {"cell": {"a": 4.789, "c": 10.069}, "sites": [["Ba", "2g", 0, 0.5, 0.2464], ["Ag", "1a", 0, 0, 0], ["Ag", "2g", 0, 0.5, 0.6185], ["Au", "1b", 0.5, 0.5, 0], ["Zn", "1c", 0.5, 0.5, 0.5], ["Zn", "1d", 0, 0, 0.5], ["Zn", "2g", 0, 0.5, 0.8846]], "relaxed_in": "r²SCAN", "starting_structure": "a calculated one from the Alexandria database"}, "values": {"unscreened_plasma_energy_of_free_electrons_eV": 4.44, "least_unscreened_plasma_energy_over_polarisations_eV": 3.75, "polarisation_of_plasmon_and_onset": "across c", "lowest_plasmon_eV": 7.82, "interband_onset_eV": null, "reflectance_percent": {"450 nm": 67, "550 nm": 71, "633 nm": 65, "650 nm": 65}, "permittivity_at_633_nm": {"ε1": -9.8, "ε2": 18}, "dip_in_reflectance": {"wavelength_nm": 630, "reflectance_percent": 65}, "interband_ε2": {"0.5 eV": 69, "0.75 eV": 44, "1 eV": 34, "1.25 eV": 30, "1.5 eV": 22, "2 eV": 18, "3 eV": 4.9, "5 eV": 4.1}, "plasmonic_quality_−ε1/ε2_at_633_nm": 0.56, "colour_CIELAB": {"L*": 87, "a*": -4, "b*": 2, "C*": 5}, "sunlight_absorbed_by_an_opaque_piece_percent": 30, "daylight_through_a_10_nm_film_percent": 27, "width_of_hyperbolic_range_eV": 0.0, "absorption_of_a_small_sphere_in_water_um2_per_um3": {"400 to 700 nm": 23, "700 to 1350 nm": 4.6}, "mean_interband_ε2_from_800_to_2500_nm": 37}, "ground_state": {"method": "r²SCAN", "program": "our DFT code", "energy_above_hull_meV_per_atom": 55, "magnetic_order": "none"}, "repeats": [{"of": "a metal's optical spectrum", "report": ["Where the record gives no value, any figure that this repeat has for it isn't a value either.", "Optical spectrum by independent particles, in VASP with r²SCAN, on the structure that r²SCAN relaxed in our DFT code, without local fields or spin–orbit coupling. It takes from our DFT code what the highest bands add to ε₁. The free electrons' damping isn't calculated, but taken as 0.1 eV. VASP smears the transitions by 0.25 eV, against 0.1 in our DFT code, so more of the lowest ones' absorption can show at 0.5 eV.", "The free electrons' plasma energy is 4.21 eV (4.5 across c and 3.5 along c). The plasmon is given for light polarised across c, where the crystal conducts best. That polarisation's ε₁ first rises through zero at 4.69 eV, but with an ε₂ of 3.5 that is too damped to count as a plasmon. With such a loss a zero counts only if its width is under a fifth of its energy, and this one's width is 4.49 eV. The lowest zero that is sharp, or has little loss, is the plasmon at 7.93 eV. By axis, the lowest plasmons are: 7.93 eV (a zero at 4.69 eV is too damped) across c and none under 8 eV (a zero at 4.64 eV is too damped) along c.", "The transitions between bands give a mean ε₂ of 85 at 0.5 eV, 34 at 1 eV, 17 at 2 eV, 5.0 at 3 eV and 4.1 at 5 eV. Up to 8 eV, it has a peak of 4.5 at 5.3 eV. For light polarised across c, their ε₂ is already over 1 at 0.3 eV, the lowest energy that is looked at, so no onset is given. A clear window, in which it stays under 1 just above the plasmon, is looked for only where the plasmon lies under 5 eV.", "At 633 nm (1.96 eV) the mean ε is −11 + 17i, so that −ε₁/ε₂ is 0.66, and a flat surface reflects 67%, as a mean over polarisations. By axis it reflects 68% across c and 65% along c, a contrast of 2 points by the unrounded values.", "It reflects 68% at 450 nm, 69% at 550 nm and 67% at 650 nm. In daylight that is a lightness L* of 86, with a* = −2 (red is positive and green negative) and b* = 1 (yellow is positive and blue negative), for a chroma of 2.", "An opaque piece absorbs 30% of sunlight (AM1.5G), and a free film 10 nm thick, with its ε averaged over directions, would pass 28% of daylight.", "A sphere of it in water, far smaller than the wavelength, has a cross-section for absorption, in μm² for each μm³, of 23 from 400 to 700 nm and 4.6 from 700 to 1350 nm, as means over photon energy. Between 0.5 and 5 eV its most prominent peak is at 3.71 eV, where it is 114 and ε is −2.8 + 2.9i for the polarisation that absorbs most. The sphere's plasmon needs ε₁ near −3.5 and a small ε₂.", "From 800 to 2500 nm the transitions between bands give a mean ε₂ of 40. Within that range their ε₂ is 85 at 0.5 eV, 48 at 0.75 eV, 34 at 1 eV, 29 at 1.25 eV and 24 at 1.5 eV.", "From 7.24 eV to 7.93 eV, ε₁ is negative for one polarisation and positive for another, and that is the widest of several such stretches. But to count as hyperbolic it has to be larger in size than ε₂ in both, and no such range is 0.05 eV wide. Within that stretch it comes nearest at 7.58 eV, where ε is −0.27 + 1.6i across c and 0.30 + 2.3i along c.", "These values are from the mean of the spectra on several k-meshes, whose plasma energies are 4.1, 4.2 and 4.4 eV."]}], "notes_on_the_results": {"notes": ["The free electrons' plasma energy is 4.44 eV (4.7 across c and 3.8 along c). The plasmon is given for light polarised across c, where the crystal conducts best. That polarisation's ε₁ first rises through zero at 4.62 eV, but with an ε₂ of 3.3 that is too damped to count as a plasmon. With such a loss a zero counts only if its width is under a fifth of its energy, and this one's width is 2.34 eV. The lowest zero that is sharp, or has little loss, is the plasmon at 7.82 eV. By axis, the lowest plasmons are: 7.82 eV (a zero at 4.62 eV is too damped) across c and 7.26 eV (a zero at 4.62 eV is too damped) along c.", "Up to 8 eV, the mean ε₂ of the transitions between bands has a local peak of 4.7 at 5.2 eV. For light polarised across c, the ε₂ of the transitions between bands is already over 1 at 0.3 eV, the lowest energy that is looked at, so no onset is given. A clear window, in which it stays under 1 just above the plasmon, is looked for only where the plasmon lies under 5 eV.", "Between 0.5 and 5 eV, a small sphere of it in water absorbs with its most prominent peak at 3.70 eV, where its cross-section for each volume is 121 μm² per μm³ and ε is −2.9 + 2.7i. The sphere's plasmon needs ε₁ near −3.5 and a small ε₂.", "From 7.26 eV to 7.82 eV, ε₁ is negative for one polarisation and positive for another, and that is the widest of several such stretches. But to count as hyperbolic it has to be larger in size than ε₂ in both, and no such range is 0.05 eV wide. Within that stretch it comes nearest at 7.52 eV, where ε is −0.31 + 1.6i across c and 0.41 + 2.2i along c."]}, "run_times": {"this_property": ["Our DFT code, r²SCAN single point with independent-particle optics (10 atoms, 294 k-points, 147-point k-mesh for the optics, 149 bands, k·p interpolation between the k-points): 2.1 min on 4 vCPUs (AMD EPYC)."]}}